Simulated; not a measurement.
{"film": "hydrogenated amorphous carbon (a-C:H) with 36% H", "guest": "K", "method": "Plane-wave PAW DFT in our DFT code, at Γ, in fixed periodic cells with one added atom of the guest. Many starts were proposed by a learned potential, and r²SCAN found every structure here, with a cutoff of 330 eV, coarse grids and a held total spin. Energies are single points at those structures, with a free spin and the program's search for lower electronic states, in r²SCAN, r²SCAN+rVV10 and PBEsol at 570 eV, and in HSE06 and DD-PBE0 at 510 eV. (The cutoffs are smooth, and the program's warnings quote their upper ends, 10% higher.) Another method may prefer another site, spin or path than r²SCAN's. DD-PBE0 is PBE0 with 1/ε∞ of exact exchange, here 0.27. A full shell with a wide gap was tested for a magnetic state only in r²SCAN. There is no spin–orbit coupling, and no thermal or zero-point term. A cell's highest filled and lowest empty Kohn–Sham levels are given where they lie at the guest, shifted for its images, which can put them outside the gap.", "cells": "The film is modelled by 5 periodic cells, with no surface, which were chosen from 12 for a low energy and a wide gap. Each was built from chosen groups, with no dangling bond, by Wooten, Winer and Weaire's bond switching on our own rough springs, at a chosen 1.75 g/cm³, so its chemistry is assumed, and a deposited film has more defects. The learned potential PET-MAD-S 1.6 then relaxed each, with or without a brief anneal, and kept whichever of 20 or more local disturbances lowered it, and r²SCAN+rVV10 relaxed it to zero stress. This record uses 2 of them.", "check_against_measurements": "We found no measured energy of solution or charge level to check these against. Ten ions' bonds in silica, two silicate glasses and As₂Se₃ were a mean of 3.7% from those in X-ray absorption, and mostly too long, which missed our mark of 3%. The measured ions have compensating charges nearby, which these lack, and six are in a glass of another composition.", "known_errors": "Cells scatter by a median 0.14 eV, and in 10 trials another seed's first search moved the stablest energy by a mean of 0.15 eV (each about 6% of a typical one), and at worst by 0.65 eV. In cells four times as large, 9 energies at charge +1 moved by a mean of 0.02 eV (about 1%), 16 at +2 by 0.10 eV (2%), and 10 at higher charges by 0.25 eV (5%), and at worst by 0.53 eV. About a tenth of charged sites have a potential that is centred away from the guest, and can be further off. VASP's r²SCAN, at the same structures, differed from 21 energies of solution by a mean of 0.04 eV (1.5%). A search twice as hard found a site over 0.1 eV lower for 16 of 81 charges, and ended that much higher for 3. Real films have rarer and deeper sites, and other defects, than a few small cells do, and their density may differ.", "film_alone": {"atoms_in_a_cell": {"C": 96, "H": 54}, "density_g_per_cm3": 1.75, "r²SCAN_permittivity_at_Γ_as_a_median_of_three_cells": {"static": 3.82, "optical": 3.73}, "gap_at_Γ_eV": {"r²SCAN": 2.42, "r²SCAN+rVV10": 2.41, "PBEsol": 2.22, "HSE06": 3.15, "DD-PBE0": 4.03}}, "definitions": "An energy of solution is that of moving one atom from its own crystal (bcc K, relaxed in each semilocal method on a dense mesh), or from the vacuum, to the lowest site found in a cell. Any electrons go to or from the middle of that method's gap. A real contact sets another Fermi level, and each eV higher adds the charge × 1 eV, so a negative energy needn't mean that the metal dissolves. A charge is the whole cell's, and needn't be the guest's oxidation state. Its images are corrected by Kumagai and Oba's scheme. Charges from 0 to +1 were tried. A learned potential relaxed over 100 starts in a cell, in its voids and its bonds, and at each charge r²SCAN relaxed the lowest few and some others. The guest replaces no atom, so a slow reaction with the film could end lower. A charge has values only if r²SCAN leaves no loose electron, hole or spin in the film in at least half of the cells, though the film's own bonds may take up or give a pair of electrons. A level under 0 or over the gap lies in a band. Two of the film's atoms count as bonded up to 0.33 Å over their covalent radii's sum, unless both are Si, Ge, B or P and they share two or more N, O or C neighbours. A bond is listed as broken or made only if their distance also changes by over 0.5 Å, and a metal's contacts with metals, Si or Ge aren't listed.", "references'_moments_μB": {"the_free_atom": 1.0}, "methods_agree_on": {"the_stablest_charge": true, "the_sign_from_its_crystal": true, "the_sign_from_the_free_atom": true}, "doubts": ["Some of these results are doubtful; see the notes after them."], "notes_on_the_results": {"doubts": ["At charge 0 in cell 1, the film ends 0.65 eV lower in r²SCAN once the guest is taken out again, and that gain isn't counted.", "At charge 0 in cell 2, in r²SCAN, r²SCAN+rVV10, PBEsol, HSE06 and DD-PBE0, an electron lies in the film, away from the guest.", "At charge 0 in cell 2, the program questions the state or energy in r²SCAN, r²SCAN+rVV10 and PBEsol (unconfirmed_state).", "At charge +1 in cell 1, the film ends 0.65 eV lower in r²SCAN once the guest is taken out again, and that gain isn't counted."]}, "run_times": ["the guest's starting places, by geometry alone, 2 runs: 27 to 28 s each on 4 vCPUs (Intel Xeon).", "relaxations with a learned potential, and not DFT, 8 runs (151 atoms): 8 to 52 s each on one shared H100.", "relaxations at each charge, in r²SCAN at the searches' cutoff, in our DFT code, 2 runs (151 atoms): 556 to 1,435 s each on 8 vCPUs (AMD EPYC).", "single points in r²SCAN, then r²SCAN+rVV10, then PBEsol, with the search for lower states, in our DFT code, 6 runs (150 to 151 atoms): 64 to 285 s each on 8 vCPUs (AMD EPYC, Intel Xeon).", "single points in HSE06, then DD-PBE0, with the search for lower states, in our DFT code, 2 runs (150 atoms): 14 s each on one H200.", "relaxations of the film with the guest taken out, in r²SCAN at the searches' cutoff, in our DFT code, 2 runs (150 atoms): 125 s each on 4 vCPUs (Intel Xeon).", "single points in r²SCAN, with the search for lower states, in our DFT code (150 atoms): 85 s on 8 vCPUs (AMD EPYC).", "single points in HSE06, then DD-PBE0, with the search for lower states, in our DFT code, 2 runs (151 atoms): 17 to 29 s each on one H100.", "single points in HSE06, then DD-PBE0, with the search for lower states, in our DFT code, 2 runs (151 atoms): 77 to 1,484 s each on 16 vCPUs (AMD EPYC, Intel Xeon).", "the free atom in r²SCAN, in our DFT code (1 atoms): 40 s on 8 vCPUs (AMD EPYC).", "the free atom in r²SCAN+rVV10, in our DFT code (1 atoms): 37 s on 8 vCPUs (AMD EPYC).", "the free atom in PBEsol, in our DFT code (1 atoms): 19 s on 8 vCPUs (AMD EPYC).", "the free atom in HSE06, in our DFT code (1 atoms): 25 s on 8 vCPUs (AMD EPYC).", "the free atom in DD-PBE0, in our DFT code (1 atoms): 41 s on 8 vCPUs (AMD EPYC).", "the guest's own crystal, relaxed in r²SCAN, in our DFT code (1 atoms): 12 s on 8 vCPUs (AMD EPYC).", "the guest's own crystal, relaxed in r²SCAN+rVV10, in our DFT code (1 atoms): 15 s on 8 vCPUs (AMD EPYC).", "the guest's own crystal, relaxed in PBEsol, in our DFT code (1 atoms): 11 s on 8 vCPUs (AMD EPYC)."]}